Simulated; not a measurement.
{"formula": "TlSbP2S6", "space_group": "P2_1", "property": "refractive index and optical absorption", "method": {"name": "r²SCAN+rVV10 by independent particles, moved to HSE06's gap, without excitons, local fields, phonons or spin–orbit coupling", "program": "dft", "known_error": "In our tests on 54 crystals with direct gaps over 1.2 eV, it missed the refractive index measured below the gap by 3% on average, while Abbe numbers were about a quarter too high, and absorption near the edge was often only half the measured."}, "notes": ["If p, d or f levels of Tl and Sb form a band edge, spin–orbit coupling mixes them, which can brighten a weak or forbidden transition, though not one that parity forbids.", "The onsets share the error of HSE06's gap. In our tests on 150 semiconductors to which it gave 1 to 4 eV, HSE06 missed the measured gap by 0.3 eV on average, and was up to about 1 eV too narrow in ionic ones.", "Coordinates of k are in the reciprocal axes of the conventional cell.", "The remaining notes are on the crystal's structure and ground state.", "The gap in r²SCAN+rVV10 is typically 20 to 30% too narrow, by our tests."], "caution": "Some of these results are doubtful; see the notes after them.", "values": {"refractive_index_at_long_wavelengths": 2.67, "electronic_permittivity": 7.11, "refractive_index_at_589_nm": 2.9, "refractive_index_at_589_nm_by_polarisation": {"along b": 2.76, "at 20° from a": 2.88, "at 21° from c": 3.07}, "birefringence_at_long_wavelengths": 0.238, "birefringence_at_589_nm": 0.307, "abbe_number": null, "onset_of_direct_absorption_at_1_per_μm_eV": 2.86, "onset_above_band_gap_eV": 0.23, "onset_of_direct_absorption_at_10_per_μm_eV": 3.03, "direct_absorption_at_589_nm_per_μm": 0, "efficiency_of_an_ideal_solar_cell_0.5_μm_thick_by_direct_absorption_percent": 6.3}, "structure": {"cell": {"a": 6.592, "b": 7.667, "c": 9.597, "beta": 91.13}, "sites": [["Tl", "2a", 0.1898, 0, 0.006], ["Sb", "2a", 0.3159, 0.7119, 0.4834], ["P", "2a", 0.1939, 0.2917, 0.3259], ["P", "2a", 0.3002, 0.5106, 0.1916], ["S", "2a", 0.0707, 0.7062, 0.7529], ["S", "2a", 0.0897, 0.6964, 0.2291], ["S", "2a", 0.1683, 0.4069, 0.5206], ["S", "2a", 0.3309, 0.4247, 0.0003], ["S", "2a", 0.4123, 0.1014, 0.3245], ["S", "2a", 0.441, 0.0863, 0.6991]], "relaxed_in": "r²SCAN+rVV10", "starting_structure": "a calculated one from the Materials Project"}, "ground_state": {"method": "r²SCAN+rVV10", "program": "dft", "energy_above_hull_meV_per_atom": 0, "magnetic_order": "none"}, "notes_on_the_results": {"notes": ["Every transition is moved up by 0.49 eV, which makes the least direct gap 2.68 eV, as in HSE06. The band gap in HSE06 is 2.63 eV, and without phonons nothing is absorbed between the two.", "The transition across r²SCAN+rVV10's least direct gap, at a point near k = (0.45, 0, 0.23), is weak: its Kane energy 2|p|²/m is 0.02 eV, as a mean over polarisations. The first transition at that point whose mean Kane energy is 1 eV or more lies 1.06 eV higher.", "The polarisations' onsets lie close together: their spread, from where one reaches 1 per μm to where all do, is 0.05 eV.", "Up to 10 eV, the mean ε₂, smoothed, has a peak of 10 at 4.9 eV.", "The mean index rises by 0.2412 from 656 to 486 nm, for an Abbe number of 7.9, which doesn't count, since the crystal absorbs at or near those wavelengths.", "Sunlight (AM1.5G) offers 4.7 mA/cm² above the band gap of 2.63 eV, of which a film 500 nm thick on a mirror, with no reflection at its front, absorbs 2.9 by direct transitions. With only the radiative loss of a perfect absorber with that gap, a film's efficiency would be 6.3%.", "Spin–orbit coupling, which is left out, narrows the least direct gap by 0.07 eV, and may move the onsets by as much."]}, "run_times": {"this_property": ["HSE06 single point with band energies (20 atoms, 24 k-points, bands at 7 k-points): 38 s on 32 vCPUs (AMD EPYC).", "r²SCAN+rVV10 single point with independent-particle optics, 2 runs (20 atoms, 36 k-points): 52 s (1 k-point for the optics, 35 empty bands) and 2.5 min (89 empty bands) on 16 vCPUs.", "Together these used 75 vCPU-minutes."]}}